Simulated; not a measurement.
{"formula": "La4SnBi2Te", "space_group": "I-4m2", "property": "band gap", "method": {"name": "HSE06, without phonons or spin–orbit coupling, but for the values that name the coupling", "program": "dft", "known_error": "In our tests HSE06 closed several narrow gaps, of up to 0.3 eV, and an optical one of 0.75 eV. A zero can also be false where the real crystal has a lower symmetry."}, "notes": ["The calculation keeps the crystal's symmetry, so it could miss a gap that needs orbitals or charges to order, or atoms to pair."], "structure": {"cell": {"a": 6.573, "c": 13.15}, "sites": [["La", "4e", 0, 0, 0.2474], ["La", "4f", 0, 0.5, 0.0011], ["Sn", "2a", 0, 0, 0], ["Bi", "2b", 0, 0, 0.5], ["Bi", "2c", 0, 0.5, 0.25], ["Te", "2d", 0, 0.5, 0.75]], "relaxed_in": "r²SCAN+rVV10", "starting_structure": "a calculated one from the Alexandria database"}, "values": {"band_gap_eV": 0.0, "band_gap_with_spin_orbit_eV": 0.0}, "ground_state": {"method": "r²SCAN+rVV10", "program": "dft", "energy_above_hull_meV_per_atom": 12, "band_gap_eV": 0.0, "band_gap_with_spin_orbit_eV": 0.0, "magnetic_order": "none"}, "notes_on_the_results": {"notes": ["When HSE06 is made self-consistent with spin–orbit coupling, any gap is still under 0.05 eV."]}, "run_times": {"this_property": ["HSE06 single point with band energies (8 atoms, 75 k-points, bands at 8 k-points): 44 s on 16 vCPUs (AMD EPYC).", "HSE06+SOC single point with band energies (8 atoms, 75 k-points, bands at 1 k-point): 3.1 min on 32 vCPUs (AMD EPYC).", "Together these used 1.8 vCPU-hours."]}}